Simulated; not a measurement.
{"formula": "NiAsS", "space_group": "P2_1/c", "property": "electric field gradients and quadrupole couplings", "method": {"name": "r²SCAN", "program": "our DFT code", "known_error": "In our tests on 74 crystals, none a known magnet or with a U, 83 quadrupole couplings lay typically 10% from the measured ones, but small ones can be far off, and in four salts with nearly degenerate d orbitals Fe's Mössbauer splittings were mostly 1.6 to 3 times too large."}, "notes": ["The gradients are for atoms at rest. Vzz is the tensor's principal value of largest size. A coupling is the size of eQVzz/h, for the isotope's tabulated quadrupole moment Q (Stone, IAEA, INDC(NDS)-0833, 2021).", "The gradient at Ni is less sure than the known error says. In our repeats of gradients over 0.3 × 10²¹ V/m² that passed our other checks, our DFT code's and VASP's sizes differed by over a quarter at 17 of 48 sites of Ni and 12 of 44 of Ir, against 4% of all others.", "The gradients are those of the magnetic state, whose order, uneven filling of the orbitals or slight distortion can give a site a gradient or an asymmetry that the structure's symmetry forbids. Where it makes a site's atoms differ, the largest is given. An NQR line leaves out the hyperfine field of that order, which would split it."], "caution": "Some of these results are doubtful; see the notes after them.", "structure": {"cell": {"a": 5.848, "b": 5.664, "c": 5.888, "beta": 104.41}, "sites": [["Ni", "4e", 0.2401, 0.0058, 0.2417], ["As", "4e", 0.3534, 0.6228, 0.1438], ["S", "4e", 0.1507, 0.1205, 0.8429]], "relaxed_in": "r²SCAN", "starting_structure": "a calculated one from the Alexandria database"}, "values": {"sites": {"Ni": {"Vzz_1e21_V_per_m2": 2.05, "asymmetry": 0.45, "isotope": "61Ni", "quadrupole_coupling_size_MHz": 8.02, "highest_NQR_line_MHz": 4.15}, "As": {"Vzz_1e21_V_per_m2": 19.7, "asymmetry": 0.38, "Vzz_axis": "towards a neighbouring S", "isotope": "75As", "quadrupole_coupling_size_MHz": 148, "highest_NQR_line_MHz": 75.6}, "S": {"Vzz_1e21_V_per_m2": 7.69, "asymmetry": 0.49, "isotope": "33S", "quadrupole_coupling_size_MHz": 12.9, "highest_NQR_line_MHz": 6.7}}}, "ground_state": {"method": "r²SCAN", "program": "our DFT code", "energy_above_hull_meV_per_atom": 9, "magnetic_order": "antiferromagnetic", "kind_of_order_is_decided_in_this_method": false}, "notes_on_the_results": {"notes": ["By Löwdin's projections, As's p orbital along the axis of Vzz holds 0.87 electrons, and the two across it 1.21 each on average. These counts move charge from anions to cations, so they compare only between sites with like neighbours, and to about 0.03 electron. In our tests such counts followed large changes of a gradient, but not always those of about 10%.", "At Ni and S, a coarser mesh of k-points may change the gradient by up to a quarter, or by 0.04 × 10²¹ V/m² where it is small.", "The remaining notes are on the crystal's structure and ground state.", "The crystal lies 9 meV per atom above another structure of this formula, a measured one (COD 9012258) in space group P2_13.", "The magnetic order is undecided, since the lowest states are too close to rank with confidence. DFT often gives a metal weak moments that the real one lacks, so this one's may not be real."]}, "run_times": {"this_property": ["Our DFT code, r²SCAN single point with electric field gradients, 2 runs (12 atoms, spin-polarised): 82 s (490 k-points) and 2.0 min (972 k-points) on 16 vCPUs (AMD EPYC).", "Our DFT code, r²SCAN single point (12 atoms, 490 k-points, spin-polarised): 1.9 min on 16 vCPUs (AMD EPYC).", "Together these used 84 vCPU-minutes."]}}